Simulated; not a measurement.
{"formula": "Mg3NiPd12", "space_group": "P4/mmm", "property": "electric field gradients and quadrupole couplings", "method": {"name": "r²SCAN", "program": "our DFT code", "known_error": "In our tests on 74 crystals, none a known magnet or with a U, 83 quadrupole couplings lay typically 10% from the measured ones, but small ones can be far off, and in four salts with nearly degenerate d orbitals Fe's Mössbauer splittings were mostly 1.6 to 3 times too large."}, "notes": ["The gradients are for atoms at rest. Vzz is the tensor's principal value of largest size. A coupling is the size of eQVzz/h, for the isotope's tabulated quadrupole moment Q (Stone, IAEA, INDC(NDS)-0833, 2021). A site's number counts its element's sites in the structure's order.", "The gradient at Ni is less sure than the known error says. In our repeats of gradients over 0.3 × 10²¹ V/m² that passed our other checks, our DFT code's and VASP's sizes differed by over a quarter at 17 of 48 sites of Ni and 12 of 44 of Ir, against 4% of all others.", "The gradients are those of the magnetic state, whose order, uneven filling of the orbitals or slight distortion can give a site a gradient or an asymmetry that the structure's symmetry forbids. Where it makes a site's atoms differ, the largest is given. An NQR line leaves out the hyperfine field of that order, which would split it.", "The remaining notes are on the crystal's structure and ground state.", "r²SCAN can give a metal moments that are too large, or that the real one lacks, and can choose the wrong order."], "caution": "Some of these results are doubtful; see the notes after them.", "structure": {"cell": {"a": 3.897, "c": 15.682}, "sites": [["Mg", "1a", 0, 0, 0], ["Mg", "2g", 0, 0, 0.2536], ["Ni", "1b", 0, 0, 0.5], ["Pd", "1c", 0.5, 0.5, 0], ["Pd", "1d", 0.5, 0.5, 0.5], ["Pd", "2h", 0.5, 0.5, 0.2544], ["Pd", "4i", 0, 0.5, 0.1272], ["Pd", "4i", 0, 0.5, 0.3815]], "relaxed_in": "r²SCAN", "starting_structure": "a calculated one from the Alexandria database"}, "values": {"sites": {"Mg1": {"Vzz_1e21_V_per_m2": 0.07, "asymmetry": 0.0, "Vzz_axis": "along c", "isotope": "25Mg", "quadrupole_coupling_size_MHz": 0.314, "highest_NQR_line_MHz": 0.094}, "Mg2": {"Vzz_1e21_V_per_m2": 0.03}, "Ni": {"Vzz_1e21_V_per_m2": 6.23, "asymmetry": 0.0, "isotope": "61Ni", "quadrupole_coupling_size_MHz": 24.4, "highest_NQR_line_MHz": 12.2}, "Pd1": {"Vzz_1e21_V_per_m2": -5.15, "asymmetry": 0.0, "isotope": "105Pd", "quadrupole_coupling_size_MHz": 82.2, "highest_NQR_line_MHz": 24.7}, "Pd2": {"Vzz_1e21_V_per_m2": 0.53, "asymmetry": 0.0, "isotope": "105Pd", "quadrupole_coupling_size_MHz": 8.44, "highest_NQR_line_MHz": 2.53}, "Pd3": {"Vzz_1e21_V_per_m2": -4.18, "asymmetry": 0.0, "isotope": "105Pd", "quadrupole_coupling_size_MHz": 66.7, "highest_NQR_line_MHz": 20.0}, "Pd4": {"Vzz_1e21_V_per_m2": -3.97, "asymmetry": 0.42, "isotope": "105Pd", "quadrupole_coupling_size_MHz": 63.4, "highest_NQR_line_MHz": 18.4}, "Pd5": {"Vzz_1e21_V_per_m2": -2.14, "asymmetry": 0.24, "isotope": "105Pd", "quadrupole_coupling_size_MHz": 34.1, "highest_NQR_line_MHz": 10.1}}}, "ground_state": {"method": "r²SCAN", "program": "our DFT code", "energy_above_hull_meV_per_atom": 27, "magnetic_order": "ferromagnetic", "kind_of_order_is_decided_in_this_method": false}, "notes_on_the_results": {"notes": ["The gradient at Pd1, Pd2, Pd3, Pd4 and Pd5 is what is left of large parts that cancel. In our repeats of gradients over 0.3 × 10²¹ V/m² that passed our other checks, our DFT code's and VASP's sizes differed by over a quarter at 3 of 36 sites of Pd and 12 of 55 of Pt.", "At Ni, Pd1, Pd2, Pd3, Pd4 and Pd5, a coarser mesh of k-points may change the gradient by up to a quarter, or by 0.04 × 10²¹ V/m² where it is small.", "At Mg2 the asymmetry comes out as 0.00, with Vzz along c, and 25Mg's coupling and highest NQR line as 0.142 and 0.042 MHz. Only Vzz is given as a value, and it shows only that the gradient is near zero, since in a metal so small a one may be mostly the k-mesh's noise.", "The remaining notes are on the crystal's structure and ground state.", "The magnetic order is undecided, since the lowest states are too close to rank with confidence."]}, "run_times": {"this_property": ["Our DFT code, r²SCAN single point with electric field gradients, 2 runs (16 atoms, spin-polarised): 63 s (392 k-points) and 67 s (768 k-points) on 16 vCPUs (Intel Xeon)."]}}